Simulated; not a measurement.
{"formula": "BaSr4Au2O8", "space_group": "I4/mmm", "property": "point defect", "of": {"defect": "Sr vacancy"}, "method": {"name": "HSE06 supercell at one k-point, with the atoms held where r²SCAN left them after a search in PBEsol, and corrected for its size", "program": "VASP 6.6.1, with our DFT code for the band gap and the permittivities, and pydefect 0.10.1 for the correction", "known_error": "This sort of defect wasn't checked systematically, but donors' levels deeper than 0.1 eV were 0.3 eV from measured ones on average, and anion vacancies' 0.5 eV; it binds localised holes less deeply than our study in r²SCAN, by up to 2 eV in the widest gaps."}, "notes": ["Charges from +2 to −2 were calculated, in a supercell of 60 atoms whose images lie 10.7 Å apart. There, at one mean-value k-point, away from Γ, VASP relaxed 29 defect structures with PBEsol, and then, with r²SCAN, the best at each charge that the defect held. A relaxation stops, often at its first step in the second functional, once it is predicted to gain under 4 meV more in the first or 8 meV in the second, and that gain is counted. One that runs out of steps may have up to 50 meV left. The size correction (after Kumagai and Oba) uses a static permittivity of 12.4 to 13.4 by axis.", "At a charge of 0 or above, the vacancy's holes can bond the anions around it in many ways. So further starting structures brought those anions together, or moved one towards the empty site. The most promising new structures, if any, were also relaxed in r²SCAN, and count where it finds them clearly lower. A still lower one isn't ruled out.", "Only the nearest neighbours are listed, so longer bonds may be left out.", "The remaining notes are on the crystal's structure and ground state.", "In our tests on compounds of Rh, Ir, Pd, Pt or Au with oxygen or a halogen, the gap in r²SCAN was typically 30 to 50% narrower than HSE06's, which may itself be too wide."], "caution": "Some of these results are doubtful; see the notes after them.", "structure": {"cell": {"a": 8.434, "c": 6.584}, "sites": [["Ba", "2a", 0, 0, 0], ["Sr", "8h", 0.2784, 0.2784, 0], ["Au", "4d", 0, 0.5, 0.25], ["O", "16n", 0, 0.2603, 0.2432]], "relaxed_in": "r²SCAN", "starting_structure": "a calculated one, made by putting other elements into a structure from the Materials Project or the Crystallography Open Database and relaxing it with the learned potential PET-OMat"}, "values": {"host_band_gap_eV": 3.02, "stable_charges": [0, -1, -2], "transition_levels": [{"charges": "0/-1", "above_valence_band_eV": null, "below_conduction_band_eV": null}, {"charges": "-1/-2", "above_valence_band_eV": 0.68, "below_conduction_band_eV": 2.33}]}, "ground_state": {"method": "r²SCAN", "program": "our DFT code", "energy_above_hull_meV_per_atom": 0, "magnetic_order": "none"}, "notes_on_the_results": {"notes": ["VASP then ran HSE06 on three of the defect's structures and on the perfect cell, with the atoms held. Those are the states that were stable in r²SCAN or might become so, and the hybrid hasn't tested any other charge. The valence-band top is the perfect cell's highest level, moved by r²SCAN's step from its k-point to the true top, and the gap of 3.0 eV is HSE06's by our DFT code. These values leave out spin–orbit coupling, which narrows the ground state's gap by 0.04 eV.", "A carrier that is widely spread in r²SCAN isn't shown to be localised in the hybrid. In so small a cell its exchange with itself and the size correction then make its level too deep, so that isn't settled. In our tests such acceptors came out 0.15 to 0.35 eV deeper than measured.", "As the Fermi level rises through the gap, the defect's charge goes from 0 to −1, then −2. (0/−1) isn't settled, and came out 0.30 eV above the valence-band top and 2.72 eV below the conduction-band bottom. (−1/−2) lies 0.68 eV above the valence-band top and 2.33 eV below the conduction-band bottom. No positive state was found to be stable in the gap.", "Counting from the valence-band top, the study from r²SCAN's energies, in the same gap, has (0/−1) not settled; (−1/−2) at 0.95 eV. That study's energy at a charge of −1 isn't plain r²SCAN's, whose self-interaction tends to spread a carrier. The trapped hole's energy is taken from its orbital, as calculated in the same structure without that carrier.", "At a charge of −2, its 8 nearest O (at first 2.54 to 2.85 Å away) move about 0.15 Å outwards. At a charge of −1, with one unpaired electron and 55% of the atoms' spin on one O, its 8 nearest O (at first 2.54 to 2.85 Å away) move about 0.15 Å outwards. At a charge of 0, one O atom nearby moves 1.0 Å towards the site, and then has 1 O at 1.53 Å, while one other O atom moves 0.9 Å towards the site.", "At a charge of 0, HSE06 leaves a force of 0.8 eV/Å, net of any in the perfect cell, on an atom, so that state might gain up to some tenths of an eV by relaxing. With self-interaction taken out, the study in r²SCAN traps a hole 0.95 eV from the valence-band top, at a charge of −1. Methods can differ by half an eV or more on such a carrier, even on one structure.", "HSE06 often makes so wide a gap too narrow, by a few tenths of an eV or, in the widest, by over 2 eV, so levels may lie further from one edge or both than is given, and one just inside the true gap may be missed."]}, "run_times": {"this_property": ["Our DFT code, r²SCAN single point (15 atoms, 45 k-points): 9 s on 4 vCPUs (Intel Xeon).", "Our DFT code, HSE06 single point with band energies (15 atoms, 45 k-points, bands at 1 k-point): 44 s on 16 vCPUs (AMD EPYC).", "Our DFT code, r²SCAN single point with band energies (15 atoms, 5×5×5 k-mesh, bands at 4 k-points): 12 s on 4 vCPUs (Intel Xeon).", "Our DFT code, r²SCAN DFPT Γ-point phonons, permittivity and Born charges with their ground state (15 atoms, 4×4×4 k-mesh, further k-points of its own for the field's response): 43 s on 16 vCPUs (AMD EPYC).", "pydefect, finite-size charge corrections, 31 runs: 2 to 4 s each on 4 vCPUs (AMD EPYC), summing to 86 s.", "Its runs, timed or not, include those on the perfect crystal, and the semilocal search for the defect's structures."]}}